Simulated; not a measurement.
{"formula": "Hf2Rh2In", "space_group": "P4/mbm", "property": "optical response and colour of a metal", "method": {"name": "r²SCAN", "program": "dft", "known_error": "In our tests on 21 metals, its reflectance near 633 nm missed the measured one by 4 percentage points in the median, but by 19 to 28 in copper, TiN and AuAl₂, and in an earlier test by 38 in VN."}, "notes": ["The spectrum is that of independent particles, without local fields or spin–orbit coupling. The free electrons' damping isn't calculated, but taken as 0.1 eV. The transitions between bands are smeared by 0.1 eV, and their lifetimes, which would smooth peaks and dips, are left out.", "A reflectance is a flat surface's at normal incidence, and the colour is that of its mirror reflection in daylight. They and ε are means over polarisations. The film is free-standing and has that mean ε, and the sunlight is AM1.5G. The sphere is far smaller than the wavelength, and a value for a range is a mean over photon energy.", "The lowest plasmon is taken as the first energy at which ε₁ rises through zero with an ε₂ under 2, or under 5 if that zero is sharp. The strongest peak of energy loss can lie far higher. Over 8 eV ε₁ often grazes zero, so the plasmon can be many eV wide, and another zero could have counted. Its energy hasn't been tested against measurement."], "structure": {"cell": {"a": 7.569, "c": 3.201}, "sites": [["Hf", "4g", 0.163, 0.663, 0], ["Rh", "4h", 0.367, 0.867, 0.5], ["In", "2b", 0, 0, 0.5]], "relaxed_in": "r²SCAN", "starting_structure": "a calculated one from the Open Quantum Materials Database"}, "values": {"unscreened_plasma_energy_of_free_electrons_eV": 3.97, "least_unscreened_plasma_energy_over_polarisations_eV": 3.82, "polarisation_of_plasmon_and_onset": "none, as they are those of the mean ε", "lowest_plasmon_eV": 13.56, "interband_onset_eV": null, "reflectance_percent": {"450 nm": 46, "550 nm": 48, "633 nm": 47, "650 nm": 48}, "permittivity_at_633_nm": {"ε1": 2.4, "ε2": 14}, "interband_ε2": {"0.5 eV": 75, "0.75 eV": 50, "1 eV": 40, "1.25 eV": 33, "1.5 eV": 21, "2 eV": 14, "3 eV": 16, "5 eV": 13}, "colour_CIELAB": {"L*": 75, "a*": -3, "b*": 1, "C*": 3}, "sunlight_absorbed_by_an_opaque_piece_percent": 42, "daylight_through_a_10_nm_film_percent": 27, "width_of_hyperbolic_range_eV": 0.0, "absorption_of_a_small_sphere_in_water_um2_per_um3": {"400 to 700 nm": 14, "700 to 1350 nm": 5.4}, "mean_interband_ε2_from_800_to_2500_nm": 41}, "ground_state": {"method": "r²SCAN", "program": "dft", "energy_above_hull_meV_per_atom": 27, "magnetic_order": "none"}, "notes_on_the_results": {"notes": ["The free electrons' plasma energy is 3.97 eV (3.8 across c and 4.2 along c). The mean ε₁ first rises through zero at 1.86 eV, but with an ε₂ of 14 that is too damped to count as a plasmon. The lowest zero that is sharp, or has little loss, is the plasmon at 13.56 eV.", "Up to 8 eV, the mean ε₂ of the transitions between bands has a local peak of 19 at 2.4 eV. It is already over 1 at 0.3 eV, the lowest energy that is looked at, so no onset is given. A clear window, in which it stays under 1 just above the plasmon, is looked for only where the plasmon lies under 5 eV.", "At 633 nm, by axis, ε is 5.1 + 15i across c and −3.1 + 12i along c. Depending on the polarisation, it reflects 44% across c and 51% along c, a contrast of 7 points.", "The absorption of a small sphere of it in water has no strong, clear peak between 0.5 and 5 eV, but rises to 40 μm² per μm³ by 5 eV. The sphere's plasmon needs ε₁ near −3.5 and a small ε₂.", "From 4.43 eV to 5.08 eV, ε₁ is negative for one polarisation and positive for another, and that is the widest of several such stretches. But to count as hyperbolic it has to be larger in size than ε₂ in both, and no such range is 0.05 eV wide. Within that stretch it comes nearest at 4.96 eV, where ε is −2.4 + 13i across c and 0.97 + 13i along c."]}, "run_times": {"this_property": ["r²SCAN single point with independent-particle optics (10 atoms, 350 k-points, 175-point k-mesh for the optics, 196 bands, k·p interpolation between the k-points): 2.1 min on 4 vCPUs (AMD EPYC)."]}}